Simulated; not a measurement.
{"formula": "ZrCl2", "space_group": "R3m", "property": "spin–orbit splittings at the band edges", "method": {"name": "r²SCAN with spin–orbit coupling", "program": "dft", "known_error": "In our tests on 11 semiconductors with no atom heavier than tellurium, r²SCAN's split-off energies were typically 5% under the measured ones (in Carrier and Wei, arXiv:cond-mat/0403409), while its gaps are usually too narrow, and its spin splittings have had only one test against measurement (Sakano et al., arXiv:1205.3005)."}, "notes": ["The bands, and so the gap, were made self-consistent with spin–orbit coupling, with no atom moved.", "Coordinates of k are in the reciprocal axes of the conventional cell."], "caution": "The crystal's structure or ground state is in some doubt; see the notes after the results.", "values": {"r²SCAN_gap_without_the_coupling_eV": 1.03, "r²SCAN_gap_with_the_coupling_eV": 0.99, "valence_top_at": "near k = (0.33, 0.33, 0.5)", "conduction_bottom_at": "near k = (0.13, 0.13, 0)", "valence_spin_splitting_meV": 39, "conduction_spin_splitting_meV": 22}, "structure": {"cell": {"a": 3.389, "c": 19.378}, "sites": [["Zr", "3a", 0, 0, 0], ["Cl", "3a", 0, 0, 0.245], ["Cl", "3a", 0, 0, 0.4217]], "relaxed_in": "r²SCAN+rVV10", "starting_structure": "a measured one from the Crystallography Open Database"}, "ground_state": {"method": "r²SCAN+rVV10", "program": "dft", "energy_above_hull_meV_per_atom": 0, "magnetic_order": "none"}, "notes_on_the_results": {"notes": ["Without the coupling, neither edge is a threefold level that lies clear of the other bands, so no split-off energy is given.", "Spins at the valence edge: the band's two branches lie 39 meV apart, with their spins along [0 1 −3]. The edge is a valley away from the k-points at which time reversal makes them meet, so it has no linear coefficient.", "Spins at the conduction edge: the band's two branches lie 22 meV apart, with their spins along [0 0 1]. The edge is a valley away from the k-points at which time reversal makes them meet, so it has no linear coefficient.", "The remaining notes are on the crystal's structure and ground state.", "Learned potentials relaxed some other structures of this formula and put them higher, and DFT didn't calculate them, so one may still be lower.", "At its size, the gap in r²SCAN+rVV10 is typically 20 to 40% too narrow, by our tests, and can be under half the real one."]}, "run_times": {"this_property": ["r²SCAN single point, 2 runs (3 atoms): 4 s (196 k-points) and 6 s (722 k-points) on 4 vCPUs (AMD EPYC).", "r²SCAN single point with band energies, 3 runs (3 atoms, 196 k-points): from 5 s (bands at 40 k-points) to 6 s (bands at 100 k-points) on 4 vCPUs (AMD EPYC), summing to 16 s.", "r²SCAN+SOC single point with band energies (3 atoms, 196 k-points, with a search for the band edges over many further k-points): 13 s on 4 vCPUs (AMD EPYC).", "Together these used 2.6 vCPU-minutes."]}}